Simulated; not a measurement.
{"formula": "Ni6AlSn", "space_group": "P4/mmm", "property": "plasma frequency and Fermi velocity", "method": {"name": "r²SCAN", "program": "The DFT code and BoltzTraP2 26.3.1", "known_error": "In our tests on 28 metals, its plasma frequencies missed the measured ones by 13% in the median and were mostly too high, most of all in the magnets Fe and FeSn, at 1.7 and 2.6 times the measured."}, "notes": ["BoltzTraP2 interpolated the bands from 728 irreducible k-points. The sums over the Fermi surface are at 300 K, without spin–orbit coupling. The plasma frequency is Drude's, unscreened. All electrons are taken to have one mean free path λ, which isn't calculated. Correlations that make electrons heavier are left out.", "These are the figures of the magnetic order that is given, and can change much with that order.", "The remaining notes are on the crystal's structure and ground state.", "r²SCAN can give a metal moments that are too large, or that the real one lacks, and can choose the wrong order."], "caution": "The crystal's structure or ground state is in some doubt; see the notes after the results.", "structure": {"cell": {"a": 3.622, "c": 7.177}, "sites": [["Ni", "1a", 0, 0, 0], ["Ni", "1b", 0, 0, 0.5], ["Ni", "4i", 0, 0.5, 0.2362], ["Al", "1c", 0.5, 0.5, 0], ["Sn", "1d", 0.5, 0.5, 0.5]], "relaxed_in": "r²SCAN", "starting_structure": "a calculated one, made by putting other elements into a structure from the Materials Project or the Crystallography Open Database and relaxing it with the learned potential PET-OMat"}, "values": {"plasma_frequency_eV": 2.41, "rms_fermi_velocity_1e5_m_per_s": 2.63, "resistivity_times_mean_free_path_1e-16_ohm_m2": 25.5, "lowest_plasma_frequency_eV": 2.22, "highest_plasma_frequency_eV": 2.5, "resistivity_times_mean_free_path_along_best_axis_1e-16_ohm_m2": 22.3, "resistivity_times_mean_free_path_along_worst_axis_1e-16_ohm_m2": 35.5}, "ground_state": {"method": "r²SCAN", "program": "dft", "energy_above_hull_meV_per_atom": 12, "magnetic_order": "antiferromagnetic", "kind_of_order_is_decided_in_this_method": false}, "notes_on_the_results": {"notes": ["The plasma frequency is 2.50 eV in the ab plane and 2.22 along c, with a root mean square of 2.41. On their own k-mesh, these sums have 0.38 states per eV and atom at the Fermi level.", "The resistivity times λ is 22.3 × 10⁻¹⁶ Ω m² in the ab plane and 35.5 along c, with a harmonic mean of 25.5.", "The remaining notes are on the crystal's structure and ground state.", "The magnetic order is undecided, since the lowest states are too close to rank with confidence."]}, "run_times": {"this_property": ["r²SCAN single point with band energies, 12 runs (16 atoms, 484 k-points, spin-polarised): from 23 s (bands at 56 k-points) to 50 s (bands at 300 k-points) on 16 vCPUs (AMD EPYC), summing to 8.1 min.", "BoltzTraP2, band interpolation and Boltzmann transport, 4 runs (16 atoms): from 7 s (32 bands, 56 irreducible k-points) to 13 s (32 bands, 728 irreducible k-points) on 4 vCPUs (AMD EPYC), summing to 35 s.", "Together these used 2.2 vCPU-hours."]}}